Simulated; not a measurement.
{"series": "Loss of L from AlCl3L as a neutral molecule, in the gas", "what_changes": "the ligand L", "about": "These values are gathered from the members' own records, and the series may have further members that aren't given here. A pair of members is compared in the methods that have both. The methods disagree on it if two put it in opposite orders, each by more than any stated margin, and it's otherwise too close to tell if one is within that margin. Signs are counted likewise. A percentage is null where the mean size is within the margin. Agreement between methods doesn't show that they're right.", "quantities": [{"quantity": "the reaction's enthalpy at 298 K, in kJ/mol", "methods_and_checks": ["Single points, in Gaussian bases, on PBE0-D3(BJ) structures, with shared vibrational and spin–orbit terms. CCSD(T) is in a triple-zeta basis, with MP2's correction to quadruple zeta. A member may never have been made. The check that follows covers only the members that are marked as within it. On 25 measured binding enthalpies of neutral ligands (mostly CO on transition metals, and amines and ethers on group 13), ωB97M-V is off by a mean of 13 kJ/mol (12%), and misses the marks that were set beforehand."], "members": [{"member": "AlCl3(C2H4) (L = C2H4, ethylene)", "note": "It's within the check.", "ωB97M-V": 56.0, "PBE0-D3(BJ)": 59.4, "r²SCAN-D4": 56.6, "ωB97M(2)": 53.1, "CCSD(T)": 49.1}, {"member": "AlCl3(CO) (L = CO, carbonyl)", "note": "It's within the check.", "ωB97M-V": 45.3, "PBE0-D3(BJ)": 55.4, "r²SCAN-D4": 56.9, "ωB97M(2)": 48.1, "CCSD(T)": 45.1}, {"member": "AlCl3(PH3) (L = PH3, phosphine)", "note": "It's within the check.", "ωB97M-V": 73.1, "PBE0-D3(BJ)": 85.6, "r²SCAN-D4": 80.3, "ωB97M(2)": 74.9, "CCSD(T)": 73.8}, {"member": "AlCl3(PMe3) (L = PMe3, trimethylphosphine)", "note": "It's within the check.", "ωB97M-V": 147.6, "PBE0-D3(BJ)": 163.9, "r²SCAN-D4": 156.9, "ωB97M(2)": 148.5, "CCSD(T)": 145.6}, {"member": "AlCl3(AsH3) (L = AsH3, arsine)", "note": "It's within the check.", "ωB97M-V": 58.7, "PBE0-D3(BJ)": 68.6, "r²SCAN-D4": 61.5, "ωB97M(2)": 61.0, "CCSD(T)": 58.1}, {"member": "AlCl3(NH3) (L = NH3, ammine)", "note": "It's within the check.", "ωB97M-V": 154.6, "PBE0-D3(BJ)": 157.8, "r²SCAN-D4": 157.4, "ωB97M(2)": 155.3, "CCSD(T)": 153.7}, {"member": "AlCl3(NH2Me) (L = NH2Me, methylamine)", "note": "It's within the check.", "ωB97M-V": 173.1, "PBE0-D3(BJ)": 175.0, "r²SCAN-D4": 174.4, "ωB97M(2)": 174.3, "CCSD(T)": 173.0}, {"member": "AlCl3(NHMe2) (L = NHMe2, dimethylamine)", "note": "It's within the check.", "ωB97M-V": 181.5, "PBE0-D3(BJ)": 181.3, "r²SCAN-D4": 180.1, "ωB97M(2)": 183.2, "CCSD(T)": 182.3}, {"member": "AlCl3(NMe3) (L = NMe3, trimethylamine)", "note": "It's within the check.", "ωB97M-V": 183.9, "PBE0-D3(BJ)": 181.2, "r²SCAN-D4": 179.4, "ωB97M(2)": 185.7, "CCSD(T)": 184.8}, {"member": "AlCl3(py) (L = py, pyridine)", "note": "It's within the check.", "ωB97M-V": 170.2, "PBE0-D3(BJ)": 172.4, "r²SCAN-D4": 171.5, "ωB97M(2)": 171.9, "CCSD(T)": 170.1}, {"member": "AlCl3(NCMe) (L = NCMe, acetonitrile)", "note": "It's within the check. ", "ωB97M-V": 116.8, "PBE0-D3(BJ)": 121.1, "r²SCAN-D4": 122.8, "ωB97M(2)": 117.3, "CCSD(T)": 115.8}, {"member": "AlCl3(OH2) (L = OH2, aqua)", "note": "It's within the check.", "ωB97M-V": 110.9, "PBE0-D3(BJ)": 110.1, "r²SCAN-D4": 112.9, "ωB97M(2)": 109.1, "CCSD(T)": 108.4}, {"member": "AlCl3(thf) (L = thf, tetrahydrofuran)", "note": "It's within the check.", "ωB97M-V": 155.3, "PBE0-D3(BJ)": 150.0, "r²SCAN-D4": 153.1, "ωB97M(2)": 154.9, "CCSD(T)": 155.0}, {"member": "AlCl3(SMe2) (L = SMe2, dimethyl sulfide)", "note": "It's within the check.", "ωB97M-V": 121.8, "PBE0-D3(BJ)": 129.6, "r²SCAN-D4": 126.0, "ωB97M(2)": 121.6, "CCSD(T)": 119.0}], "agreement": {"margin": 4.0, "all methods": {"on_each_member's_sign": {"agree": 14, "disagree": 0}, "on_each_pair's_order": {"agree": 83, "disagree": 2, "too_close_to_tell": 6}}, "PBE0-D3(BJ) against ωB97M-V": {"on_each_member's_sign": {"agree": 14, "disagree": 0}, "on_each_pair's_order": {"agree": 84, "disagree": 2, "too_close_to_tell": 5}, "mean_difference": 4.47, "mean_absolute_difference_as_percent_of_the_mean_size": 4.6, "mean_absolute_difference_in_changes_between_members_as_percent_of_their_mean_size": 12.4}, "r²SCAN-D4 against ωB97M-V": {"on_each_member's_sign": {"agree": 14, "disagree": 0}, "on_each_pair's_order": {"agree": 83, "disagree": 0, "too_close_to_tell": 8}, "mean_difference": 2.93, "mean_absolute_difference_as_percent_of_the_mean_size": 3.3, "mean_absolute_difference_in_changes_between_members_as_percent_of_their_mean_size": 9.0}, "ωB97M(2) against ωB97M-V": {"on_each_member's_sign": {"agree": 14, "disagree": 0}, "on_each_pair's_order": {"agree": 87, "disagree": 0, "too_close_to_tell": 4}, "mean_difference": 0.721, "mean_absolute_difference_as_percent_of_the_mean_size": 1.2, "mean_absolute_difference_in_changes_between_members_as_percent_of_their_mean_size": 3.1}, "CCSD(T) against ωB97M-V": {"on_each_member's_sign": {"agree": 14, "disagree": 0}, "on_each_pair's_order": {"agree": 85, "disagree": 0, "too_close_to_tell": 6}, "mean_difference": -1.07, "mean_absolute_difference_as_percent_of_the_mean_size": 1.1, "mean_absolute_difference_in_changes_between_members_as_percent_of_their_mean_size": 3.6}}}, {"quantity": "the length of the bond that breaks, in Å", "methods_and_checks": ["Relaxed in PBE0-D3(BJ), in the DFT code. On 33 measured gas-phase bond lengths, PBE0-D3(BJ) is off by a mean of 0.009 Å (0.5%), and passes the marks that were set beforehand."], "members": [{"member": "AlCl3(CO) (L = CO, carbonyl)", "PBE0-D3(BJ)": 2.172}, {"member": "AlCl3(PH3) (L = PH3, phosphine)", "PBE0-D3(BJ)": 2.474}, {"member": "AlCl3(PMe3) (L = PMe3, trimethylphosphine)", "PBE0-D3(BJ)": 2.398}, {"member": "AlCl3(AsH3) (L = AsH3, arsine)", "PBE0-D3(BJ)": 2.577}, {"member": "AlCl3(NH3) (L = NH3, ammine)", "PBE0-D3(BJ)": 1.994}, {"member": "AlCl3(NH2Me) (L = NH2Me, methylamine)", "PBE0-D3(BJ)": 1.986}, {"member": "AlCl3(NHMe2) (L = NHMe2, dimethylamine)", "PBE0-D3(BJ)": 1.992}, {"member": "AlCl3(NMe3) (L = NMe3, trimethylamine)", "PBE0-D3(BJ)": 2.004}, {"member": "AlCl3(py) (L = py, pyridine)", "PBE0-D3(BJ)": 1.979}, {"member": "AlCl3(NCMe) (L = NCMe, acetonitrile)", "PBE0-D3(BJ)": 1.969}, {"member": "AlCl3(OH2) (L = OH2, aqua)", "PBE0-D3(BJ)": 1.946}, {"member": "AlCl3(thf) (L = thf, tetrahydrofuran)", "PBE0-D3(BJ)": 1.886}, {"member": "AlCl3(SMe2) (L = SMe2, dimethyl sulfide)", "PBE0-D3(BJ)": 2.384}]}]}